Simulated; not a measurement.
{"material": "amorphous Si₆₅Ca₂₄Al₁₁ oxynitride with 37% N", "nominal_atomic_percent": {"Al": 4.51, "Ca": 9.84, "N": 21.83, "O": 37.17, "Si": 26.65}, "how_its_cells_were_made": "The learned potential PET-MAD-S 1.6 cooled 6 melts of about 100 atoms (starting temperature 3800 to 4300 K) at 84 to 94 K/ps, with its pressure corrected to DFT's, to 45% of their starting temperature, and then to 300 K in a few ps. VASP, in r²SCAN+rVV10 without spin, then relaxed each glass's atoms and volume at 0 K. Springs kept the hot anions from pairing. So fast a quench leaves more disorder than a real glass has, and the composition may really crystallise or unmix.", "cell": "Number 6 of 6. One cell's values scatter about the glass's.", "atoms_in_the_cell": {"Al": 5, "Ca": 10, "N": 23, "O": 39, "Si": 28}, "structure": {"method": "A learned potential's quench, last relaxed in r²SCAN+rVV10 by our DFT code.", "cubic_cell_side_angstrom": 10.783, "positions_angstrom": {"Al": [[5.58, 2.66, 10.72], [8.37, 3.34, 8.3], [3.89, 1.73, 4.99], [1.15, 6.09, 2.78], [3.04, 6.72, 5.94]], "Ca": [[6.31, 0.26, 9.28], [8.92, 7.3, 4.38], [10.0, 1.01, 0.53], [0.91, 4.09, 5.48], [2.45, 2.1, 1.92], [2.09, 10.5, 7.54], [7.12, 1.43, 2.84], [5.38, 5.04, 7.4], [4.44, 8.03, 9.5], [10.64, 8.89, 1.69]], "N": [[10.77, 6.66, 8.8], [6.94, 3.85, 10.42], [8.63, 10.47, 9.34], [2.82, 3.08, 4.42], [2.84, 5.95, 1.64], [5.93, 5.97, 1.22], [0.42, 6.59, 0.83], [3.54, 0.06, 1.08], [2.31, 8.33, 5.48], [6.95, 1.03, 5.26], [0.92, 10.04, 4.31], [2.4, 5.73, 9.72], [9.32, 0.15, 6.58], [8.86, 5.72, 5.92], [8.54, 7.83, 8.09], [9.37, 3.16, 6.72], [0.23, 7.49, 3.53], [1.66, 2.95, 10.4], [9.58, 3.09, 9.76], [6.04, 9.72, 2.57], [8.58, 5.69, 10.74], [4.82, 2.27, 6.57], [0.02, 1.35, 8.21]], "O": [[0.33, 1.75, 5.29], [5.29, 8.89, 5.36], [0.07, 9.39, 8.22], [8.78, 3.48, 4.15], [8.93, 3.35, 1.58], [7.75, 9.26, 4.75], [3.73, 3.93, 8.58], [9.23, 0.44, 4.0], [7.73, 5.02, 8.12], [6.31, 1.37, 0.79], [4.17, 7.38, 7.25], [4.63, 4.6, 3.07], [6.87, 3.72, 5.87], [4.17, 3.94, 0.44], [4.21, 5.39, 5.54], [5.88, 9.2, 8.01], [6.59, 6.94, 6.63], [3.58, 9.47, 3.35], [0.96, 10.33, 0.25], [3.17, 9.94, 9.33], [8.23, 5.59, 2.85], [6.39, 7.22, 3.73], [8.56, 10.37, 1.55], [4.6, 1.16, 3.34], [7.16, 2.09, 7.92], [10.45, 8.02, 6.12], [2.24, 5.67, 4.23], [2.49, 1.8, 7.78], [0.04, 4.67, 3.05], [0.43, 1.36, 2.58], [0.79, 4.07, 8.14], [5.87, 6.3, 9.39], [9.4, 8.21, 10.54], [6.9, 8.98, 10.61], [3.18, 0.2, 5.52], [7.92, 7.9, 1.94], [4.78, 1.88, 9.35], [2.61, 8.23, 0.26], [1.78, 5.95, 6.9]], "Si": [[8.01, 6.37, 7.25], [1.28, 5.63, 8.38], [8.26, 8.85, 9.54], [9.81, 10.7, 8.22], [7.33, 9.37, 1.42], [6.27, 8.84, 4.08], [0.46, 2.82, 9.18], [4.43, 10.56, 2.44], [10.14, 1.69, 6.62], [6.49, 2.16, 6.4], [2.04, 6.69, 0.35], [8.46, 4.11, 5.65], [8.61, 3.95, 0.06], [2.65, 9.76, 4.63], [3.51, 4.57, 4.3], [7.02, 6.58, 2.36], [0.73, 8.36, 4.85], [2.54, 9.96, 0.05], [5.53, 8.19, 6.83], [6.79, 5.57, 10.46], [0.08, 0.71, 3.99], [8.24, 0.02, 5.27], [3.93, 2.35, 8.02], [9.28, 4.32, 2.87], [2.88, 4.07, 10.01], [4.36, 5.26, 1.62], [9.99, 6.67, 10.44], [10.24, 7.93, 7.75]]}}, "density": {"method": "The volume that VASP's r²SCAN+rVV10 gave after the learned potential's quench.", "known_error": "It was 4% from the measured density (root mean square) in 45 oxide glasses and dense films.", "g_per_cm3": 3.0}, "thermal_conductivity": {"method": "Calculated by the harmonic theory of Allen and Feldman, in r²SCAN+rVV10 without spin, by our plane-wave PAW DFT code. That relaxed the cell's atoms again at its volume, to 0.003 eV/Å, and found its force constants by perturbation theory, at 500 eV and Γ. They were interpolated to 4×4×4 wavevectors, with the long-ranged forces of the Born charges. A mode's diffusivity sums its couplings to the others by the heat flux, and we gave that sum's delta function a Gaussian's standard deviation of 1.4 meV, which is four spacings of the lower half of the modes. The modes have Bose–Einstein statistics, and the structure is frozen at every temperature. Anharmonicity, the long free paths of sound waves, any electrons' heat and a film's interfaces are left out.", "known_error": "It usually reads low, and it failed its check on films. For about 55 bulk oxide glasses at room temperature, it gave a median 0.8 of the measured value, and 0.65 to 1.1 for eight in ten. About a quarter of those were measured as diffusivities, which we multiplied by our own heat capacities. For 19 oxide and nitride films the median was 0.8 too, but that range was 0.5 to 1.6, and it predicted the changes between one laboratory's films no better than assuming none. In–Zn and In–Ga–Zn oxides read 0.45 to 0.75, and no oxide of Hf or Zr could be checked. Other temperatures are nearly unchecked, and the cold values can be much lower still, as Si₃N₄'s was at 100 K.", "at_300_k_w_per_m_k": 1.07, "along_x_y_and_z_at_300_k_w_per_m_k": [1.11, 0.988, 1.11], "by_temperature_w_per_m_k": {"100 K": 0.48, "150 K": 0.708, "200 K": 0.869, "250 K": 0.984, "300 K": 1.07, "400 K": 1.18, "500 K": 1.25, "600 K": 1.29}}, "dielectric_response": {"method": "Perturbation theory in r²SCAN+rVV10 by our DFT code, on a shifted 2×2×2 mesh, with the ions' part from the harmonic modes at Γ. One soft mode can dominate that part in a cell.", "known_error": "These weren't themselves checked against measurements. In 356 oxide cells both constants were a median 2% above those of a method in VASP, whose static constant erred by about 25% against measured oxides. That one was 1.6 to 1.8 times too high for five of nine films with much La or Zr, and only 0.4 to 0.6 of the four highest measured constants, those of Nb₂O₅, SrTa₂O₆, LaLuO₃ and a bismuth borate.", "electronic_dielectric_constant": 3.23, "static_dielectric_constant": 8.7, "mean_born_charges_e": {"Al": 2.83, "Ca": 2.43, "N": -2.24, "O": -1.94, "Si": 3.16}}, "run_times": ["r²SCAN+rVV10 relaxation, perturbation theory with a field and Allen–Feldman sums in our DFT code (105 atoms): 408 s on 16 vCPUs (AMD EPYC)."]}